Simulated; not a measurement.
{"formula": "Sr2CaSnSe4", "space_group": "P2/m", "property": "phonon spectrum", "method": {"name": "harmonic phonons by finite displacements in r²SCAN+rVV10", "program": "The DFT code for the forces and phonopy 4.13 for the interpolation, with our own scripts for the force constants and sums", "known_error": "In our tests of r²SCAN on insulators without moments, the highest optical frequency at Γ, without any longitudinal shift, was typically 1.3% from the measured one (91 crystals) and the entropy at 298 K 1.2% (62), with nine in ten within about 6 and 4%, but one soft polar mode was 30% too low."}, "notes": ["The force constants are from frozen waves at 8 distinct wavevectors, on a superlattice that is at least 8 Å across.", "The LO–TO splitting is from Born charges and ε∞ found by perturbation theory with r²SCAN.", "The optical frequencies at Γ are without the shift of the longitudinal modes.", "On a superlattice under 10 Å across the displacements may be off by 5% or more, since it has few of the long waves on which they rest.", "The sums over the modes are given whether or not the crystal survives to each temperature, and leave out anharmonicity and thermal expansion.", "An instability between the calculated wavevectors could be missed, as could a weak one to a uniform strain.", "The Debye temperature is that of a Debye spectrum with the same mean frequency, and can lie far from the usual one, which rests on the sound waves.", "The dispersion's lines are in the reciprocal axes of the conventional cell, and run from Γ up to the wave that doubles the primitive cell. A point with * is interpolated, which is least sure for the lowest branches, and can make a real mode imaginary. At ζ = 0 the longitudinal modes have their shift for that direction. On a superlattice under 10 Å across, a low mode with * can be off by half or more, as one was in our test of HfVGe.", "Wavevectors q are in the reciprocal axes of the conventional cell.", "The values leave out spin–orbit coupling.", "The remaining notes are on the crystal's structure and ground state.", "The gap in r²SCAN+rVV10 is typically 20 to 30% too narrow, by our tests."], "values": {"has_imaginary_modes": false, "highest_frequency_cm-1": 227, "optical_frequencies_at_gamma_cm-1": [48, 62, 66, 76, 92, 104, 115, 116, 119, 125, 126, 131, 135, 136, 149, 150, 152, 157, 164, 188, 204], "highest_longitudinal_frequency_at_gamma_cm-1": 227, "frequencies_at_zone_boundary_cm-1": {"q = (0, 1/2, 0)": [31, 69, 75, 76, 79, 86, 93, 98, 106, 116, 119, 128, 129, 134, 136, 137, 137, 140, 142, 156, 159, 167, 175, 196], "q = (1/2, 1/2, 1/2)": [39, 61, 62, 64, 67, 75, 94, 100, 105, 115, 115, 123, 124, 126, 134, 136, 136, 149, 150, 155, 158, 168, 189, 202], "q = (0, 0, 1/2)": [41, 51, 70, 70, 71, 81, 91, 92, 94, 98, 98, 110, 110, 119, 136, 137, 146, 148, 149, 158, 162, 190, 190, 226], "q = (1/2, 0, 1/2)": [42, 45, 47, 50, 51, 68, 78, 80, 108, 116, 116, 125, 128, 135, 137, 139, 139, 149, 154, 156, 160, 164, 191, 199], "q = (1/2, 0, 0)": [42, 57, 64, 66, 82, 83, 85, 90, 95, 100, 101, 112, 114, 115, 135, 138, 140, 145, 151, 161, 162, 182, 196, 219], "q = (0, 1/2, 1/2)": [47, 73, 80, 81, 83, 93, 94, 99, 100, 112, 113, 113, 114, 126, 129, 138, 142, 150, 151, 161, 161, 164, 182, 191], "q = (1/2, 1/2, 0)": [50, 69, 70, 82, 94, 94, 95, 96, 103, 106, 109, 111, 123, 125, 128, 139, 147, 152, 152, 155, 156, 166, 184, 192]}, "dispersion_cm-1": {"(ζ, 0, 0)": {"ζ = 0": [0, 0, 0, 48, 63, 66, 78, 97, 107, 115, 116, 119, 125, 126, 131, 135, 140, 150, 152, 156, 164, 183, 194, 221], "ζ = 1/8*": [17, 17, 24, 49, 66, 67, 78, 98, 106, 108, 117, 121, 121, 125, 135, 138, 139, 147, 151, 157, 164, 185, 193, 221], "ζ = 1/4*": [32, 33, 48, 52, 72, 73, 78, 98, 99, 106, 113, 113, 119, 130, 133, 137, 141, 142, 151, 158, 163, 186, 194, 220], "ζ = 3/8*": [40, 48, 59, 69, 71, 78, 86, 90, 97, 105, 105, 110, 117, 121, 133, 138, 141, 144, 151, 160, 163, 184, 196, 219], "ζ = 1/2": [42, 57, 64, 66, 82, 83, 85, 90, 95, 100, 101, 112, 114, 115, 135, 138, 140, 145, 151, 161, 162, 182, 196, 219]}, "(0, ζ, 0)": {"ζ = 0": [0, 0, 0, 62, 64, 75, 76, 92, 104, 115, 116, 120, 125, 126, 131, 136, 147, 149, 150, 152, 157, 188, 204, 215], "ζ = 1/8*": [22, 27, 42, 65, 75, 76, 81, 91, 103, 111, 116, 119, 125, 127, 133, 137, 146, 146, 149, 152, 155, 185, 199, 214], "ζ = 1/4*": [41, 44, 69, 75, 82, 86, 88, 97, 100, 112, 114, 117, 124, 131, 136, 139, 139, 141, 149, 149, 158, 178, 187, 208], "ζ = 3/8*": [38, 59, 75, 81, 81, 85, 96, 99, 104, 111, 118, 125, 129, 133, 135, 137, 137, 140, 142, 150, 162, 171, 177, 200], "ζ = 1/2": [31, 69, 75, 76, 79, 86, 93, 98, 106, 116, 119, 128, 129, 134, 136, 137, 137, 140, 142, 156, 159, 167, 175, 196]}, "(0, 0, ζ)": {"ζ = 0": [0, 0, 0, 48, 63, 66, 80, 94, 106, 115, 116, 119, 125, 126, 135, 135, 145, 150, 152, 154, 164, 175, 198, 227], "ζ = 1/8*": [16, 17, 24, 49, 65, 67, 80, 93, 106, 108, 117, 121, 122, 124, 138, 139, 145, 145, 148, 156, 164, 178, 197, 227], "ζ = 1/4*": [31, 31, 47, 53, 69, 71, 84, 92, 100, 106, 113, 116, 120, 130, 132, 142, 142, 144, 147, 158, 163, 183, 195, 226], "ζ = 3/8*": [39, 45, 61, 68, 70, 74, 87, 93, 95, 103, 104, 112, 118, 119, 134, 138, 145, 147, 148, 158, 162, 187, 192, 226], "ζ = 1/2": [41, 51, 70, 70, 71, 81, 91, 92, 94, 98, 98, 110, 110, 119, 136, 137, 146, 148, 149, 158, 162, 190, 190, 226]}}, "density_of_states": {"bin_width_cm-1": 20, "percent_of_modes": [0, 1, 7, 14, 12, 16, 17, 18, 5, 7, 2, 0]}, "mean_frequency_cm-1": 119, "mean_frequency_by_element_cm-1": {"Sr": 118, "Ca": 164, "Sn": 78, "Se": 118}, "debye_temperature_of_the_mean_frequency_K": 228, "widest_gap_cm-1": 0, "zero_point_energy_meV_per_atom": 22.1, "vibrational_free_energy_meV_per_atom": {"50 K": 21, "100 K": 15, "200 K": -10, "298 K": -47, "600 K": -205, "1000 K": -475}, "vibrational_entropy_J_per_K_mol_atoms": {"50 K": 5.7, "100 K": 16.4, "200 K": 31.5, "298 K": 41.0, "600 K": 58.1, "1000 K": 70.8}, "isochoric_heat_capacity_J_per_K_mol_atoms": {"50 K": 11.0, "100 K": 19.4, "200 K": 23.3, "298 K": 24.2, "600 K": 24.8, "1000 K": 24.9}, "isochoric_specific_heat_at_298_K_J_per_g_K": 0.298, "mean_on_site_force_constant_N_per_m": {"Sr": 80, "Ca": 68, "Sn": 51, "Se": 70}, "rms_displacement_along_one_axis_at_298_K_Å": {"Sr": 0.099, "Ca": 0.103, "Sn": 0.125, "Se": 0.1}, "rms_displacement_along_one_axis_at_0_K_Å": {"Sr": 0.043, "Ca": 0.053, "Sn": 0.046, "Se": 0.045}, "rms_displacement_by_axis_at_298_K_Å": {"Sr": {"a": 0.104, "b": 0.095, "c": 0.099}, "Ca": {"a": 0.101, "b": 0.102, "c": 0.106}, "Sn": {"a": 0.116, "b": 0.125, "c": 0.127}, "Se": {"a": 0.1, "b": 0.1, "c": 0.101}}}, "structure": {"cell": {"a": 7.47, "b": 4.32, "c": 7.512, "beta": 109.41}, "sites": [["Sr", "1a", 0, 0, 0], ["Sr", "1f", 0, 0.5, 0.5], ["Ca", "1e", 0.5, 0.5, 0], ["Sn", "1g", 0.5, 0, 0.5], ["Se", "2m", 0.2611, 0, 0.7567], ["Se", "2n", 0.2586, 0.5, 0.2489]], "relaxed_in": "r²SCAN+rVV10", "starting_structure": "a calculated one from the Alexandria database"}, "ground_state": {"method": "r²SCAN+rVV10", "program": "dft", "energy_above_hull_meV_per_atom": 43, "magnetic_order": "none"}, "notes_on_the_results": {"notes": ["The zone's boundary is listed only where a wave doubles the cell. The softest mode there has 68% of its kinetic energy on Sn and 23% on Se. Sn moves furthest.", "The spectrum has no gap wider than 6 cm⁻¹."]}, "run_times": {"this_property": ["r²SCAN+rVV10 single point (8 atoms, 128 k-points): 20 s on 4 vCPUs (AMD EPYC).", "r²SCAN+rVV10 single point, 77 runs: from 8 s (8 atoms, 128 k-points) to 36 s (16 atoms, 64 k-points) on 16 vCPUs, summing to 24 min.", "r²SCAN DFPT permittivity and Born charges with their ground state (8 atoms, 80 k-points, further k-points of its own for the field's response): 47 s on 16 vCPUs (AMD EPYC).", "phonopy, phonon spectrum and thermal properties from given force constants (8 atoms): 2 s on 4 vCPUs (AMD EPYC).", "phonopy, phonon density of states from given force constants (8 atoms): 1 s on 4 vCPUs (AMD EPYC).", "phonopy, phonon dispersion from given force constants (8 atoms): 2 s on 4 vCPUs (AMD EPYC).", "Together these used 6.5 vCPU-hours."]}}